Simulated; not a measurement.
{"formula": "Ba2Cu3MgF14", "space_group": "P-1", "property": "Bader charges", "method": {"name": "r²SCAN, with Bader's analysis of the density", "program": "our DFT code", "known_error": "In our tests on over 100 crystals, our DFT code's and VASP's mean charges of an element differed by 0.01 e in the median, and by about 0.3 e at most, in perchlorates, where our DFT code's match a calculation with all the electrons."}, "notes": ["Sites are numbered by element in the order of the structure's list, and are given only where an element's atoms differ by 0.05 e or more.", "A Bader charge is not an oxidation state: in a salt it's usually smaller, and in an alloy it also counts how the atoms share the space.", "Our own script averages the atoms' charges, and gives any maximum of the density on a bond between two like atoms of a non-metal or metalloid to those atoms.", "The remaining notes are on the crystal's structure and ground state.", "r²SCAN can choose the wrong magnetic order, or give one to a crystal that really has none."], "caution": "The crystal's structure or ground state is in some doubt; see the notes after the results.", "values": {"mean_charges_e": {"Ba": 1.76, "Cu": 1.65, "Mg": 1.82, "F": -0.74}, "charges_of_unlike_sites_e": {"Cu1": 1.52, "Cu2": 1.55, "Cu3": 1.71, "Cu4": 1.7, "F1": -0.77, "F2": -0.76, "F3": -0.72, "F4": -0.78, "F5": -0.75, "F6": -0.72, "F7": -0.69, "F8": -0.76, "F9": -0.73, "F10": -0.72, "F11": -0.69, "F12": -0.74, "F13": -0.74, "F14": -0.73}, "mean_basin_volumes_Å3": {"Ba": 22.8, "Cu": 7.4, "Mg": 5.0, "F": 12.8}}, "structure": {"cell": {"a": 5.192, "b": 7.256, "c": 14.286, "alpha": 91.52, "beta": 89.59, "gamma": 110.06}, "sites": [["Ba", "2i", 0.2489, 0.6177, 0.3792], ["Ba", "2i", 0.369, 0.6234, 0.8808], ["Cu", "1a", 0, 0, 0], ["Cu", "1b", 0, 0, 0.5], ["Cu", "2i", 0.3718, 0.7656, 0.1273], ["Cu", "2i", 0.3924, 0.77, 0.6267], ["Mg", "2i", 0.0539, 0.9865, 0.7496], ["F", "2i", 0.0103, 0.9009, 0.377], ["F", "2i", 0.0818, 0.7787, 0.2087], ["F", "2i", 0.0913, 0.7546, 0.5449], ["F", "2i", 0.1073, 0.1116, 0.1217], ["F", "2i", 0.1258, 0.6889, 0.7243], ["F", "2i", 0.1751, 0.5091, 0.0857], ["F", "2i", 0.2332, 0.8514, 0.0192], ["F", "2i", 0.3204, 0.2285, 0.2898], ["F", "2i", 0.3232, 0.5071, 0.5904], ["F", "2i", 0.3395, 0.2531, 0.9534], ["F", "2i", 0.3797, 0.1588, 0.4816], ["F", "2i", 0.391, 0.9868, 0.8359], ["F", "2i", 0.4109, 0.0232, 0.661], ["F", "2i", 0.4733, 0.3391, 0.777]], "relaxed_in": "r²SCAN", "starting_structure": "a calculated one from the Materials Project"}, "ground_state": {"method": "r²SCAN", "program": "our DFT code", "energy_above_hull_meV_per_atom": 26, "magnetic_order": "antiferromagnetic"}, "notes_on_the_results": {"notes": ["The remaining notes are on the crystal's structure and ground state.", "Started from a learned potential's guess instead, DFT relaxes the crystal into another form, with space group C2/c and 12.91 Å³ per atom, which is 5 meV per atom lower, and which the energy above the hull doesn't count.", "Without a U, the gap in r²SCAN of a compound with moments on an open d shell can be several times too narrow."]}, "run_times": {"this_property": ["Our DFT code, r²SCAN single point with Bader charges (80 atoms, 64 k-points, spin-polarised): 11 min on 16 vCPUs (AMD EPYC)."]}}